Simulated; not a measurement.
{"formula": "BaCu(CO3)2", "space_group": "P-1", "property": "a calculation that gave no result", "of": {"calculation": "magnetocrystalline anisotropy", "settings": {"functional": "r2SCAN", "self-consistent": false}}, "method": {"name": "magnetocrystalline anisotropy, for the crystal as relaxed in r²SCAN+U (U = 3 eV on Cu)", "program": "dft"}, "notes": ["The remaining notes are on the crystal's structure and ground state.", "In our tests on ten oxides and oxychlorides of divalent Cu, the gap in r²SCAN with a U missed measured ones by 0.4 eV on average, and was from 1.0 too narrow to 0.4 too wide.", "r²SCAN+U can choose the wrong magnetic order, or give one to a crystal that really has none.", "With a U, an order of the d orbitals can distort a crystal far more than it really does."], "structure": {"cell": {"a": 4.726, "b": 5.168, "c": 6.311, "alpha": 71.04, "beta": 69.44, "gamma": 66.12}, "sites": [["Ba", "1a", 0, 0, 0], ["Cu", "1h", 0.5, 0.5, 0.5], ["C", "2i", 0.1793, 0.3177, 0.2784], ["O", "2i", 0.1101, 0.608, 0.7439], ["O", "2i", 0.2548, 0.5183, 0.3034], ["O", "2i", 0.3744, 0.0687, 0.2575]], "relaxed_in": "r²SCAN+U (U = 3 eV on Cu)", "starting_structure": "a calculated one from the Alexandria database"}, "ground_state": {"method": "r²SCAN+U", "program": "dft", "energy_above_hull_meV_per_atom": 23, "magnetic_order": "antiferromagnetic"}, "notes_on_the_results": {"notes": ["The anisotropy is not settled, since second variation couldn't be solved, and self-consistent runs alone aren't made for an order of so low a symmetry. The finest k-mesh has 48 points, with a smearing of 0.05 eV.", "The remaining notes are on the crystal's structure and ground state.", "The crystal's relaxation began in space group R-3 with 10 atoms in the primitive cell, and didn't keep that symmetry."]}, "run_times": {"this_calculation": ["r²SCAN single point with force-theorem magnetic anisotropy, stopped by an error (20 atoms, 48 k-points, spin-polarised): 33 s on 16 vCPUs (AMD EPYC).", "r²SCAN single point (20 atoms, 48 k-points, spin-polarised): 13 s on 16 vCPUs (AMD EPYC).", "pymatgen, Ewald sums of magnetic dipoles: 2 s on 4 vCPUs (AMD EPYC).", "Together these used 12 vCPU-minutes."]}}